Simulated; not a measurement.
{"formula": "Tl2GeSe3", "space_group": "P-1", "property": "self-trapping of a carrier as a small polaron", "of": {"carrier": "hole"}, "method": {"name": "r²SCAN+rVV10 supercell at one k-point, searched from several distortions in PBEsol, with the carrier's self-interaction avoided by taking its energy from an orbital of the distorted, neutral cell and its forces from a run with a twentieth of it", "program": "VASP 6.6.1, with our DFT code for the permittivities", "known_error": "In 34 cases in oxides and halides, of which only three were free holes, it agreed with measurement on whether a carrier traps itself."}, "notes": ["A starting distortion around a single atom was calculated for Se and Tl, and for no other element. A lower state may have been missed, since the starting structures covered two of the three sites of Se.", "Only a few of the crystal's bonds and sites were distorted, so a trap elsewhere isn't ruled out.", "The values leave out spin–orbit coupling.", "The remaining notes are on the crystal's structure and ground state.", "The gap in r²SCAN+rVV10 is typically 20 to 30% too narrow, by our tests."], "structure": {"cell": {"a": 6.893, "b": 6.885, "c": 8.728, "alpha": 91.09, "beta": 110.97, "gamma": 113.61}, "sites": [["Tl", "2i", 0.1126, 0.4422, 0.3322], ["Tl", "2i", 0.2503, 0.1778, 0.8938], ["Ge", "2i", 0.4318, 0.0483, 0.3126], ["Se", "2i", 0.2245, 0.9656, 0.4932], ["Se", "2i", 0.2357, 0.7755, 0.0794], ["Se", "2i", 0.4842, 0.6025, 0.7353]], "relaxed_in": "r²SCAN+rVV10", "starting_structure": "a calculated one from the Materials Project"}, "values": {"trapping_energy_eV": 0.0}, "ground_state": {"method": "r²SCAN+rVV10", "program": "our DFT code", "energy_above_hull_meV_per_atom": 0, "magnetic_order": "none"}, "notes_on_the_results": {"notes": ["The supercell has 48 atoms, and its images lie 11.2 Å apart. In that cell, at one mean-value k-point, away from Γ, VASP relaxed six starting distortions with PBEsol, in which none bound the hole, and then the likeliest of them with r²SCAN+rVV10. In r²SCAN+rVV10, at that k-point, the undistorted cell's highest filled orbital is 73% on Se and 25% on Tl, counting only what lies within spheres about the atoms.", "No self-trapped hole was found. From the likeliest starting structure it spread too far to count as localised in both functionals, even when the forces that it exerts on the atoms were artificially increased. So the trapping energy is given as 0. A large polaron, wider than the cell, isn't ruled out."]}, "run_times": {"this_property": ["Our DFT code, r²SCAN single point (12 atoms, 36 k-points): 15 s on 4 vCPUs (AMD EPYC).", "Our DFT code, r²SCAN single point (12 atoms, 120 k-points): 12 s on 16 vCPUs (AMD EPYC).", "Our DFT code, r²SCAN single point with band energies, 3 runs (12 atoms, 36 k-points): from 11 s (bands at 75 k-points) to 15 s (bands at 106 k-points) on 16 vCPUs (AMD EPYC), summing to 39 s.", "Our DFT code, r²SCAN DFPT Γ-point phonons, permittivity and Born charges with their ground state (12 atoms, 80 k-points, 180-point k-mesh for the density and further k-points of its own for the field's response): 2.4 min on 16 vCPUs (AMD EPYC).", "Our DFT code, r²SCAN DFPT Γ-point phonons with their ground state (12 atoms, 280 k-points): 3.2 min on 16 vCPUs (AMD EPYC).", "pydefect, finite-size charge corrections: 2 s on 4 vCPUs (Intel Xeon)."]}}